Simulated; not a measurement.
{"formula": "CaAuGa3", "space_group": "Cmcm", "property": "relaxed structure and formation energy", "method": {"name": "r²SCAN", "program": "our DFT code", "known_error": "On alloys and other crystals with few anions or none in our tests, it missed measured formation enthalpies by 0.05 eV per atom and volumes by 1.5% on average. Its competing phases and elements may have used any of our builds. Put on one zero, their energies agreed within 0.13 meV per atom in nine of ten, but about one magnetic run in fifty ended in another state."}, "notes": ["A learned potential took the relaxation's first steps, and DFT finished it. No distortion of lower symmetry was looked for, except any that an order of spins or orbitals brings, so the crystal may be unstable against one.", "The values with spin–orbit coupling rest on a further run, with no atom moved. All the others leave it out. In our tests on six compounds, our DFT code and VASP differed by 0.01 eV per atom on average in the coupling's effect on the formation energy.", "The hull is built from a list of measured and predicted phases of these elements, in the same method. Most of those were relaxed by a learned potential and then loosely by DFT, which in a few left the potential's cell as it was.", "In our tests the cohesive energies of 22 transition metals missed by 0.4 eV per atom on average, and a compound carries its elements' errors in proportion.", "The states at the Fermi level are averaged over about 0.1 eV.", "A label such as Ga1 counts that element's sites, in the structure's order.", "The formation energy is relative to fcc Ca, fcc Au and α-Ga."], "values": {"formation_energy_eV_per_atom": -0.56, "energy_above_hull_meV_per_atom": 0, "cohesive_energy_eV_per_atom": 3.37, "band_gap_eV": 0.0, "states_at_fermi_level_per_eV_per_atom": 0.31, "unenhanced_sommerfeld_coefficient_mJ_per_K2_per_mol_of_atoms": 0.73, "density_g_per_cm3": 7.49, "volume_Å3_per_atom": 19.79, "magnetic_order": "none", "formation_energy_with_spin_orbit_eV_per_atom": -0.575, "band_gap_with_spin_orbit_eV": 0.0, "states_at_fermi_level_with_spin_orbit_per_eV_per_atom": 0.31, "dimensions_of_bonding": 3, "is_polar": false, "nearest_neighbours_Å": {"Au–Ga": 2.51, "Ga–Ga": 2.61, "Ca–Au": 3.21}, "neighbours": {"Ca": "4 Au (2 at 3.21 and 2 at 3.23 Å) and 12 Ga at 3.21 to 3.52 Å", "Au": "5 Ga (1 at 2.51 and 4 at 2.62 Å) and 4 Ca (2 at 3.21 and 2 at 3.23 Å)", "Ga1": "1 Au at 2.51 Å, 4 Ga at 2.61 Å and 4 Ca (2 at 3.21 and 2 at 3.22 Å)", "Ga2": "6 Ga (2 at 2.61 and 4 at 2.93 to 3.01 Å), 2 Au at 2.62 Å and 4 Ca (2 at 3.51 and 2 at 3.52 Å) [distorted cuboctahedron]"}, "lowest_mixture_of_other_formulas": [{"formula": "Ca2Au3Ga5", "space_group": "Ibam", "share_of_atoms": 0.5, "formation_energy_eV_per_atom": -0.584, "structure_is_from": "Alexandria"}, {"formula": "Ca2AuGa7", "space_group": "P4mm", "share_of_atoms": 0.5, "formation_energy_eV_per_atom": -0.498, "structure_is_from": "the Materials Project"}], "energy_above_that_mixture_meV_per_atom": -19}, "structure": {"cell": {"a": 5.936, "b": 11.287, "c": 5.907}, "sites": [["Ca", "4c", 0, 0.2497, 0.25], ["Au", "4c", 0, 0.8615, 0.25], ["Ga", "4c", 0, 0.639, 0.25], ["Ga", "8e", 0.2532, 0, 0]], "relaxed_in": "r²SCAN", "before_relaxation": {"source": "a guess, made by putting other elements into another crystal's structure, and relaxing or resizing it with learned potentials", "space_group": "Cmcm", "cell": {"a": 6.034, "b": 11.092, "c": 5.974}, "sites": [["Ca", "4c", 0, 0.247, 0.25], ["Au", "4c", 0, 0.8674, 0.25], ["Ga", "4c", 0, 0.6405, 0.25], ["Ga", "8e", 0.258, 0, 0]]}}, "notes_on_the_results": {"notes": ["Another structure of this formula, one built by analogy with a form of CaAuAl₃, in space group I4mm, lies 4 meV per atom above the crystal, which counts as a tie, and has nearly the same volume.", "The relaxed crystal is itself among the listed phases, one built by analogy with a form of CaCuGa₃.", "No moments survive from a start with parallel spins."]}, "run_times": {"relaxation_and_ground_state": ["The learned potential PET-MAD, first guess at the structure, which DFT may not use (10 atoms): 9 s on 4 vCPUs (AMD EPYC).", "Our DFT code, r²SCAN single point, 4 runs (10 atoms): from 9 s (180 k-points, light settings) to 23 s (432 k-points) on 4 vCPUs (AMD EPYC), summing to 61 s.", "Our DFT code, r²SCAN relaxation (10 atoms, 200 k-points, 6 steps): 10 s on 16 vCPUs (AMD EPYC).", "Our DFT code, r²SCAN single point with band energies (10 atoms, 256 k-points, bands at 179 k-points): 16 s on 16 vCPUs (AMD EPYC).", "Our DFT code, r²SCAN single point with density of states (10 atoms, 90 k-points, 720-point k-mesh for the density of states): 11 s on 16 vCPUs (AMD EPYC).", "Our DFT code, r²SCAN+SOC single point with density of states (10 atoms, 90 k-points, 720-point k-mesh for the density of states): 29 s on 16 vCPUs (AMD EPYC).", "Together these used 22 vCPU-minutes."]}}